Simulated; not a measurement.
{"formula": "TiPtIn", "space_group": "P-62m", "property": "relaxed structure and formation energy", "method": {"name": "r²SCAN", "program": "dft", "known_error": "On alloys and other crystals with few anions or none in our tests, it missed measured formation enthalpies by 0.05 eV per atom and volumes by 1.5% on average. Its competing phases and elements may have used any of our builds. Put on one zero, their energies agreed within 0.13 meV per atom in nine of ten, but about one magnetic run in fifty ended in another state."}, "notes": ["A learned potential took the relaxation's first steps, and DFT finished it. No distortion of lower symmetry was looked for, except any that an order of spins or orbitals brings, so the crystal may be unstable against one.", "The values with spin–orbit coupling rest on a further run, with no atom moved and the spins started along c. All the others leave it out.", "The hull is built from a list of measured and predicted phases of these elements, in the same method. Most of those were relaxed by a learned potential and then loosely by DFT, which in a few left the potential's cell as it was.", "In our tests the cohesive energies of 22 transition metals missed by 0.4 eV per atom on average, and a compound carries its elements' errors in proportion.", "The states at the Fermi level are averaged over about 0.1 eV.", "A label such as Pt1 counts that element's sites, in the structure's order.", "The formation energy is relative to ω-Ti (lower in r²SCAN than its usual form), fcc Pt and tetragonal In.", "r²SCAN can give a metal moments that are too large, or that the real one lacks, and can choose the wrong order."], "values": {"formation_energy_eV_per_atom": -0.69, "energy_above_hull_meV_per_atom": 57, "cohesive_energy_eV_per_atom": 4.94, "band_gap_eV": 0.0, "states_at_fermi_level_per_eV_per_atom": 0.21, "unenhanced_sommerfeld_coefficient_mJ_per_K2_per_mol_of_atoms": 0.48, "density_g_per_cm3": 11.26, "volume_Å3_per_atom": 17.59, "magnetic_order": "antiferromagnetic", "kind_of_order_is_decided_in_this_method": true, "net_moment_μB_per_formula_unit": 0.0, "formation_energy_with_spin_orbit_eV_per_atom": -0.68, "band_gap_with_spin_orbit_eV": 0.0, "states_at_fermi_level_with_spin_orbit_per_eV_per_atom": 0.23, "dimensions_of_bonding": 3, "is_polar": false, "nearest_neighbours_Å": {"Pt–In": 2.69, "Ti–Pt": 2.85}, "neighbours": {"Ti": "5 Pt (4 at 2.85 and 1 at 2.90 Å), 6 In (2 at 2.97 and 4 at 3.06 Å) and 2 Ti at 3.18 Å", "Pt1": "6 In at 2.69 Å, 3 Ti at 2.90 Å and 2 Pt at 3.18 Å", "Pt2": "3 In at 2.72 Å, 6 Ti at 2.85 Å and 2 Pt at 3.18 Å", "In": "4 Pt (2 at 2.69 and 2 at 2.72 Å), 6 Ti (2 at 2.97 and 4 at 3.06 Å) and 2 In at 3.18 Å [anticuboctahedron]"}, "lowest_mixture_of_other_formulas": [{"formula": "Ti2Pt2In", "space_group": "P4_2/mnm", "share_of_atoms": 0.729, "formation_energy_eV_per_atom": -0.87, "structure_is_by_analogy": true}, {"formula": "Ti2In5", "space_group": "P4/mbm", "share_of_atoms": 0.146, "formation_energy_eV_per_atom": -0.251, "structure_is_from": "the Materials Project"}, {"formula": "PtIn2", "space_group": "Fm-3m", "share_of_atoms": 0.125, "formation_energy_eV_per_atom": -0.608, "structure_is_from": "the Materials Project"}], "energy_above_that_mixture_meV_per_atom": 57}, "structure": {"cell": {"a": 7.582, "c": 3.18}, "sites": [["Ti", "3f", 0.382, 0, 0], ["Pt", "1a", 0, 0, 0], ["Pt", "2d", "1/3", "2/3", 0.5], ["In", "3g", 0.7133, 0, 0.5]], "relaxed_in": "r²SCAN", "before_relaxation": {"source": "a calculated one from the Alexandria database", "space_group": "P-62m", "cell": {"a": 7.62, "c": 3.2}, "sites": [["Ti", "3f", 0.3827, 0, 0], ["Pt", "1a", 0, 0, 0], ["Pt", "2d", "1/3", "2/3", 0.5], ["In", "3g", 0.7133, 0, 0.5]]}}, "notes_on_the_results": {"notes": ["Another structure of this formula, one built by analogy with a form of TiPtAl, in space group P6_3/mmc, lies 30 meV per atom above the crystal.", "Its electrons could fill whole bands, but these overlap the next by at least 0.87 eV."]}, "run_times": {"relaxation_and_ground_state": ["The learned potential PET-MAD, first guess at the structure, which DFT may not use (9 atoms): 11 s on 4 vCPUs (AMD EPYC).", "r²SCAN single point, 9 runs (9 atoms): from 10 s (275 k-points, light settings) to 76 s (735 k-points, spin-polarised) on 4 vCPUs (Intel Xeon), summing to 4.9 min.", "r²SCAN single point, 5 runs (spin-polarised): from 28 s (18 atoms, 198 k-points, light settings) to 1.9 min (18 atoms, 360 k-points) on 16 vCPUs (Intel Xeon), summing to 4.0 min.", "r²SCAN relaxation, 5 runs (spin-polarised): from 18 s (9 atoms, 735 k-points, 5 steps) to 2.2 min (18 atoms, 360 k-points, 5 steps) on 16 vCPUs, summing to 3.9 min.", "r²SCAN single point (18 atoms, 150 k-points, spin-polarised, light settings): 4.7 min on 4 vCPUs (Intel Xeon).", "r²SCAN single point, 3 runs (18 atoms, spin-polarised, light settings): from 7.0 min to 9.1 min (both of those: 216 k-points) on 16 vCPUs (Intel Xeon), summing to 24 min.", "r²SCAN single point with band energies (18 atoms, 360 k-points, bands at 223 k-points, spin-polarised): 4.0 min on 16 vCPUs (Intel Xeon).", "r²SCAN single point with density of states (18 atoms, 72 k-points, 576-point k-mesh for the density of states, spin-polarised): 74 s on 16 vCPUs (Intel Xeon).", "r²SCAN+SOC single point with density of states (18 atoms, 72 k-points, 576-point k-mesh for the density of states): 2.4 min on 16 vCPUs (Intel Xeon).", "Together these used 11 vCPU-hours."]}}